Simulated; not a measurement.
{"formula": "Mg48Si34O85(OH)62", "space_group": "Pm", "property": "the elastic constants, and the bulk, shear and Young's moduli, in a hybrid", "method": {"name": "small strains in a hybrid, starting from the crystal as relaxed in B3LYP", "program": "dft", "run_in": "B3LYP", "as_run": ["The DFT code strained the relaxed crystal in B3LYP. Its stresses are corrected for a coarse k-mesh by runs of r²SCAN."], "by_quantity": ["bulk modulus: B3LYP, Hill's mean"], "in_general": "The crystal is strained slightly along each independent direction, in the hybrid that relaxed it and its own magnetic order. Each cell's atoms are relaxed on a coarse k-mesh, and r²SCAN's change of stress on a fine one corrects for that, except in a magnetic or correlated insulator, or where a strain nearly closes r²SCAN's gap. The moduli are Hill's means at 0 K. The DFT code relaxes the crystal and each strained cell's atoms, and gives the stresses. Our own scripts combine them and fit the constants."}, "notes": ["The DFT code strained the relaxed crystal in B3LYP. Its stresses are corrected for a coarse k-mesh by runs of r²SCAN."], "caution": "Some of these results are doubtful; see the notes after them.", "structure": {"cell": {"a": 7.412, "b": 9.292, "c": 43.694, "beta": 91.28}, "sites": [["Mg", "1a", 0, 0, 0], ["Mg", "1a", -0.0004, 0, 0.2494], ["Mg", "1a", 0.0218, 0, 0.1245], ["Mg", "1a", 0.8444, 0, 0.6263], ["Mg", "1a", 0.8508, 0, 0.5019], ["Mg", "1a", 0.8746, 0, 0.7504], ["Mg", "1a", 0.9185, 0, 0.3768], ["Mg", "1a", 0.9396, 0, 0.8751], ["Mg", "1b", 0.0167, 0.5, 0.0622], ["Mg", "1b", 0.0166, 0.5, 0.1868], ["Mg", "1b", 0.843, 0.5, 0.5641], ["Mg", "1b", 0.8541, 0.5, 0.6884], ["Mg", "1b", 0.8699, 0.5, 0.4393], ["Mg", "1b", 0.9037, 0.5, 0.8129], ["Mg", "1b", 0.9532, 0.5, 0.3121], ["Mg", "1b", 0.9738, 0.5, 0.9374], ["Mg", "2c", -0.0079, 0.3339, 0.2497], ["Mg", "2c", 0.0031, 0.3345, 1.0003], ["Mg", "2c", 0.0167, 0.1658, 0.0625], ["Mg", "2c", 0.0141, 0.1659, 0.1872], ["Mg", "2c", 0.0205, 0.3342, 0.1248], ["Mg", "2c", 0.8449, 0.3342, 0.6259], ["Mg", "2c", 0.8446, 0.1658, 0.5638], ["Mg", "2c", 0.8538, 0.1657, 0.688], ["Mg", "2c", 0.8536, 0.3341, 0.5015], ["Mg", "2c", 0.8711, 0.3346, 0.7502], ["Mg", "2c", 0.8776, 0.1661, 0.439], ["Mg", "2c", 0.9049, 0.1665, 0.8121], ["Mg", "2c", 0.9092, 0.3341, 0.3759], ["Mg", "2c", 0.9399, 0.3349, 0.8751], ["Mg", "2c", 0.9624, 0.166, 0.3129], ["Mg", "2c", 0.9727, 0.1665, 0.9382], ["H", "1a", 0.1215, 0, 0.5455], ["H", "1a", 0.1258, 0, 0.6674], ["H", "1a", 0.1648, 0, 0.4241], ["H", "1a", 0.1694, 0, 0.7896], ["H", "1a", 0.217, 0, 0.9146], ["H", "1a", 0.2356, 0, 0.2939], ["H", "1a", 0.2712, 0, 0.0392], ["H", "1a", 0.2771, 0, 0.166], ["H", "1a", 0.5842, 0, 0.5856], ["H", "1a", 0.6008, 0, 0.7117], ["H", "1a", 0.6089, 0, 0.4578], ["H", "1a", 0.6614, 0, 0.8357], ["H", "1a", 0.6899, 0, 0.3323], ["H", "1a", 0.7072, 0, 0.9603], ["H", "1a", 0.7351, 0, 0.2043], ["H", "1a", 0.7434, 0, 0.0825], ["H", "1b", 0.1194, 0.5, 0.6065], ["H", "1b", 0.1332, 0.5, 0.4847], ["H", "1b", 0.1404, 0.5, 0.7284], ["H", "1b", 0.1997, 0.5, 0.8531], ["H", "1b", 0.1819, 0.5, 0.3566], ["H", "1b", 0.2528, 0.5, 0.9759], ["H", "1b", 0.2601, 0.5, 0.2306], ["H", "1b", 0.2795, 0.5, 0.1025], ["H", "1b", 0.5879, 0.5, 0.6486], ["H", "1b", 0.5896, 0.5, 0.5224], ["H", "1b", 0.6227, 0.5, 0.7747], ["H", "1b", 0.6353, 0.5, 0.3946], ["H", "1b", 0.6794, 0.5, 0.897], ["H", "1b", 0.7056, 0.5, 0.2649], ["H", "1b", 0.7328, 0.5, 0.0215], ["H", "1b", 0.7445, 0.5, 0.1434], ["H", "2c", 0.2195, 0.3257, 0.9149], ["H", "2c", 0.2247, 0.3295, 0.2951], ["H", "2c", 0.2522, 0.1712, 0.9784], ["H", "2c", 0.2723, 0.3263, 0.0418], ["H", "2c", 0.2618, 0.1775, 0.2306], ["H", "2c", 0.2771, 0.3244, 0.1674], ["H", "2c", 0.2798, 0.1747, 0.1046], ["H", "2c", 0.5898, 0.1758, 0.5211], ["H", "2c", 0.584, 0.325, 0.5837], ["H", "2c", 0.5875, 0.1741, 0.6463], ["H", "2c", 0.5996, 0.3268, 0.7089], ["H", "2c", 0.6073, 0.3224, 0.458], ["H", "2c", 0.6234, 0.1708, 0.7722], ["H", "2c", 0.6466, 0.1703, 0.3936], ["H", "2c", 0.6592, 0.3257, 0.8357], ["Si", "2c", 0.2205, 0.1658, 0.6068], ["Si", "2c", 0.2225, 0.3343, 0.5466], ["Si", "2c", 0.2268, 0.3342, 0.6672], ["Si", "2c", 0.2337, 0.1654, 0.4865], ["Si", "2c", 0.2416, 0.1655, 0.7274], ["Si", "2c", 0.2552, 0.3356, 0.4269], ["Si", "2c", 0.2649, 0.3354, 0.7873], ["Si", "2c", 0.307, 0.1642, 0.8469], ["Si", "2c", 0.3027, 0.1667, 0.3674], ["Si", "2c", 0.5716, 0.1643, 0.9029], ["Si", "2c", 0.5687, 0.3333, 0.3218], ["Si", "2c", 0.6111, 0.3355, 0.9624], ["Si", "2c", 0.6147, 0.1644, 0.2623], ["Si", "2c", 0.6313, 0.1655, 0.0222], ["Si", "2c", 0.6344, 0.3347, 0.2026], ["Si", "2c", 0.6421, 0.3343, 0.0824], ["Si", "2c", 0.6434, 0.1656, 0.1426], ["O", "1a", -0.0072, 0, 0.5442], ["O", "1a", -0.003, 0, 0.6673], ["O", "1a", 0.037, 0, 0.4208], ["O", "1a", 0.0408, 0, 0.7904], ["O", "1a", 0.0876, 0, 0.9149], ["O", "1a", 0.1064, 0, 0.2943], ["O", "1a", 0.1424, 0, 0.0408], ["O", "1a", 0.148, 0, 0.1669], ["O", "1a", 0.3, 0, 0.6053], ["O", "1a", 0.3137, 0, 0.4853], ["O", "1a", 0.3205, 0, 0.725], ["O", "1a", 0.372, 0, 0.8386], ["O", "1a", 0.3712, 0, 0.3692], ["O", "1a", 0.5062, 0, 0.9111], ["O", "1a", 0.5336, 0, 0.2629], ["O", "1a", 0.5637, 0, 0.1442], ["O", "1a", 0.5523, 0, 0.0247], ["O", "1a", 0.7132, 0, 0.5845], ["O", "1a", 0.7295, 0, 0.71], ["O", "1a", 0.7381, 0, 0.4581], ["O", "1a", 0.7908, 0, 0.8355], ["O", "1a", 0.819, 0, 0.3321], ["O", "1a", 0.836, 0, 0.9597], ["O", "1a", 0.8637, 0, 0.2062], ["O", "1a", 0.8722, 0, 0.083], ["O", "1b", 0.0047, 0.5, 0.4826], ["O", "1b", 0.0117, 0.5, 0.7288], ["O", "1b", 0.0708, 0.5, 0.8526], ["O", "1b", 0.0528, 0.5, 0.3568], ["O", "1b", 0.124, 0.5, 0.9777], ["O", "1b", 0.1309, 0.5, 0.2305], ["O", "1b", 0.1506, 0.5, 0.1038], ["O", "1b", 0.3021, 0.5, 0.5451], ["O", "1b", 0.3061, 0.5, 0.6653], ["O", "1b", 0.3426, 0.5, 0.7834], ["O", "1b", 0.3363, 0.5, 0.4264], ["O", "1b", 0.4998, 0.5, 0.3203], ["O", "1b", 0.5333, 0.5, 0.9664], ["O", "1b", 0.5544, 0.5, 0.204], ["O", "1b", 0.5628, 0.5, 0.0843], ["O", "1b", 0.7168, 0.5, 0.6472], ["O", "1b", 0.7187, 0.5, 0.5216], ["O", "1b", 0.7515, 0.5, 0.7729], ["O", "1b", 0.7645, 0.5, 0.3944], ["O", "1b", 0.8083, 0.5, 0.8976], ["O", "1b", 0.8335, 0.5, 0.2682], ["O", "1b", 0.8616, 0.5, 0.0214], ["O", "1b", 0.8733, 0.5, 0.1446], ["O", "1b", 0.9906, 0.5, 0.6058], ["O", "2c", 0.0049, 0.1662, 0.606], ["O", "2c", 0.0069, 0.3339, 0.5446], ["O", "2c", 0.0113, 0.3337, 0.6674], ["O", "2c", 0.0185, 0.1657, 0.4833], ["O", "2c", 0.0263, 0.1663, 0.7287], ["O", "2c", 0.0408, 0.3357, 0.4217], ["O", "2c", 0.0502, 0.3338, 0.7899], ["O", "2c", 0.091, 0.1739, 0.3585], ["O", "2c", 0.0948, 0.1678, 0.8535], ["O", "2c", 0.0905, 0.3307, 0.9154], ["O", "2c", 0.0956, 0.333, 0.2943], ["O", "2c", 0.123, 0.1671, 0.9783], ["O", "2c", 0.1329, 0.1693, 0.2306], ["O", "2c", 0.1431, 0.3319, 0.0414], ["O", "2c", 0.148, 0.3315, 0.1673], ["O", "2c", 0.1507, 0.1683, 0.1043], ["O", "2c", 0.3013, 0.2579, 0.578], ["O", "2c", 0.3036, 0.2427, 0.638], ["O", "2c", 0.3075, 0.2411, 0.5183], ["O", "2c", 0.3142, 0.2575, 0.698], ["O", "2c", 0.3225, 0.2598, 0.459], ["O", "2c", 0.3333, 0.2407, 0.758], ["O", "2c", 0.3608, 0.2661, 0.8179], ["O", "2c", 0.3508, 0.2413, 0.4004], ["O", "2c", 0.4402, 0.2201, 0.8748], ["O", "2c", 0.4363, 0.2495, 0.3446], ["O", "2c", 0.5164, 0.2666, 0.9317], ["O", "2c", 0.5198, 0.2595, 0.2887], ["O", "2c", 0.5412, 0.2399, 0.9915], ["O", "2c", 0.5465, 0.2397, 0.2301], ["O", "2c", 0.5568, 0.2584, 0.0514], ["O", "2c", 0.5594, 0.2593, 0.1708], ["O", "2c", 0.563, 0.2415, 0.1112], ["O", "2c", 0.7131, 0.3317, 0.5841], ["O", "2c", 0.7166, 0.1681, 0.6467], ["O", "2c", 0.7188, 0.1685, 0.5212], ["O", "2c", 0.7288, 0.3321, 0.7094], ["O", "2c", 0.7362, 0.3307, 0.4581], ["O", "2c", 0.7526, 0.167, 0.7723], ["O", "2c", 0.7756, 0.1669, 0.3945], ["O", "2c", 0.7882, 0.3307, 0.8351], ["O", "2c", 0.7843, 0.1677, 0.8966], ["O", "2c", 0.7807, 0.3262, 0.3304], ["O", "2c", 0.8261, 0.3338, 0.9602], ["O", "2c", 0.8292, 0.1644, 0.2672], ["O", "2c", 0.8468, 0.1662, 0.0215], ["O", "2c", 0.8497, 0.3343, 0.2056], ["O", "2c", 0.8589, 0.1661, 0.1442], ["O", "2c", 0.8578, 0.3338, 0.0828]], "relaxed_in": "B3LYP", "starting_structure": "a measured one from the Crystallography Open Database"}, "values": {"bulk_modulus_in_GPa": 60, "shear_modulus_in_GPa": 39, "Young's_modulus_in_GPa": 95}, "notes_on_the_results": {"notes": ["Elastic constants in GPa (atoms relaxed under strains of about 1%, x along a and y in the plane of a and b): C₁₁ = 61.6, C₁₂ = 10.3, C₁₃ = 12.9, C₂₂ = 219, C₂₃ = 67.8, C₃₃ = 198, C₄₄ = 68.0, C₅₅ = 20.7, C₆₆ = 16.5, C₁₅ = 3.1, C₂₅ = −1.3, C₃₅ = −2.3, C₄₆ = −3.1.", "A polycrystal, by Hill's mean: bulk modulus 60.4 GPa, shear modulus 38.5 GPa, Young's modulus 95.3 GPa, Poisson's ratio 0.24. The crystal is so anisotropic that the mean is only a rough guide, since Reuss's and Voigt's bounds put the bulk modulus between 47.3 and 73.4 GPa and the shear modulus between 30.2 and 46.9 GPa.", "Held at B3LYP's lattice and not its own, and with its atoms relaxed, r²SCAN gives a bulk modulus of 55.4 GPa and a shear modulus of 37.1 GPa."]}, "run_times": {"this_calculation": ["r²SCAN relaxation in a fixed cell for the elastic constants, 9 runs (291 atoms, 12 k-points): from 11 min to 24 min (both of those: 6 steps) on 16 vCPUs (AMD EPYC), summing to 2.4 h.", "B3LYP relaxation in a fixed cell for the elastic constants, 8 runs (291 atoms, 2 k-points): from 3.3 min (4 steps) to 16 min (6 steps) on 32 vCPUs, summing to 60 min.", "r²SCAN single point for the elastic constants, 16 runs (291 atoms): from 40 s (2 k-points) to 6.7 min (12 k-points) on 16 vCPUs, summing to 40 min.", "Together these used 82 vCPU-hours."]}}